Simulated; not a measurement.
{"formula": "Li2TaO3", "space_group": "Fddd", "property": "refractive index and optical absorption", "method": {"name": "r²SCAN by independent particles, moved to HSE06's gap, without excitons, local fields, phonons or spin–orbit coupling", "program": "dft", "known_error": "In our tests on 54 crystals with direct gaps over 1.2 eV, it missed the refractive index measured below the gap by 3% on average, while Abbe numbers were about a quarter too high, and absorption near the edge was often only half the measured."}, "notes": ["The onsets share the error of HSE06's gap. In our tests on 150 semiconductors to which it gave 1 to 4 eV, HSE06 missed the measured gap by 0.3 eV on average, and was up to about 1 eV too narrow in ionic ones.", "Coordinates of k are in the reciprocal axes of the conventional cell."], "structure": {"origin_choice": 2, "cell": {"a": 6.141, "b": 8.515, "c": 17.503}, "sites": [["Li", "16g", 0.125, 0.125, 0.0472], ["Li", "16g", 0.125, 0.125, 0.3699], ["Ta", "16g", 0.125, 0.125, 0.5498], ["O", "16e", 0.3645, 0.125, 0.125], ["O", "32h", 0.1239, 0.3551, 0.7125]], "relaxed_in": "r²SCAN", "starting_structure": "a calculated one from the Alexandria database"}, "values": {"refractive_index_at_long_wavelengths": 2.21, "electronic_permittivity": 4.9, "refractive_index_at_589_nm": 2.66, "refractive_index_at_589_nm_by_polarisation": {"along a": 2.23, "along b": 2.75, "along c": 2.97}, "birefringence_at_long_wavelengths": 0.553, "birefringence_at_589_nm": 0.737, "abbe_number": null, "onset_of_direct_absorption_at_1_per_μm_eV": 1.82, "onset_above_band_gap_eV": 0.3, "onset_of_direct_absorption_at_10_per_μm_eV": 2.12, "direct_absorption_at_589_nm_per_μm": 7.1, "efficiency_of_an_ideal_solar_cell_0.5_μm_thick_by_direct_absorption_percent": 20.5}, "ground_state": {"method": "r²SCAN", "program": "dft", "energy_above_hull_meV_per_atom": 103, "magnetic_order": "none"}, "notes_on_the_results": {"notes": ["Every transition is moved up by 0.82 eV, which makes the least direct gap 1.82 eV, as in HSE06. The band gap in HSE06 is 1.52 eV, and without phonons nothing is absorbed between the two.", "The transition across r²SCAN's least direct gap, at a point near k = (0.64, 0, 0), is weak: its Kane energy 2|p|²/m is 0.14 eV, as a mean over polarisations (0.00 along a, 0.00 along b and 0.43 along c). The first transition at that point whose mean Kane energy is 1 eV or more lies 2.75 eV higher.", "Some polarisation reaches 1 per μm at 1.82 eV, and at 2.06 eV all of them do, a spread of 0.24 eV. By axis, it is first reached at 2.04 eV along a, 2.06 eV along b and 1.82 eV along c.", "Up to 9 eV, the mean ε₂, smoothed by 0.1 eV, has 6 peaks, of which the lowest in energy and the most prominent are 2.4 at 2.2 eV, 5.6 at 4.6 eV, 3.6 at 5.1 eV and 4.1 at 7.2 eV.", "Light of 589 nm lies above the direct gap, so the index there is the real part of a complex one, which we haven't tested and which can change fast with the wavelength. The mean index doesn't rise from 656 nm to 486, where it is 2.57 and 1.97, so it has no Abbe number.", "Sunlight (AM1.5G) offers 28.2 mA/cm² above the band gap of 1.52 eV, of which a film 500 nm thick on a mirror, with no reflection at its front, absorbs 18.4 by direct transitions. With only the radiative loss of a perfect absorber with that gap, a film's efficiency would be 20.5%. With so indirect a gap a real film also absorbs with a phonon's help, as silicon does, and could be far more efficient.", "The remaining notes are on the crystal's structure and ground state.", "At its size, the gap in r²SCAN is typically 20 to 40% too narrow, by our tests, and can be under half the real one."]}, "run_times": {"this_property": ["HSE06 single point with band energies (24 atoms, 75 k-points, bands at 6 k-points): 34 s on 16 vCPUs (AMD EPYC).", "r²SCAN single point with independent-particle optics (24 atoms, 128 k-points, 32-point k-mesh for the optics, 151 bands, k·p interpolation between the k-points): 98 s on 4 vCPUs (AMD EPYC).", "r²SCAN single point with independent-particle optics (24 atoms, 128 k-points, 1 k-point for the optics, 50 empty bands): 26 s on 4 vCPUs (AMD EPYC).", "Together these used 17 vCPU-minutes."]}}